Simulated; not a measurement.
{"formula": "Ag3SiS4", "space_group": "I-42m", "property": "optical response and colour of a metal", "method": {"name": "r²SCAN", "program": "dft", "known_error": "In our tests on 21 metals, its reflectance near 633 nm missed the measured one by 4 percentage points in the median, but by 19 to 28 in copper, TiN and AuAl₂, and in an earlier test by 38 in VN."}, "notes": ["The spectrum is that of independent particles, without local fields or spin–orbit coupling. The free electrons' damping isn't calculated, but taken as 0.1 eV. The transitions between bands are smeared by 0.1 eV, and their lifetimes, which would smooth peaks and dips, are left out.", "A reflectance is a flat surface's at normal incidence, and the colour is that of its mirror reflection in daylight. They and ε are means over polarisations. The film is free-standing and has that mean ε, and the sunlight is AM1.5G. The sphere is far smaller than the wavelength, and a value for a range is a mean over photon energy. The dip is the lowest clear local minimum from 390 to 750 nm, and its place is only rough.", "r²SCAN puts the filled d bands of Ag too high, so any transitions from them begin too low, in a true metal by some tenths of an eV.", "The lowest plasmon is taken as the first energy at which ε₁ rises through zero with an ε₂ under 2, or under 5 if that zero is sharp. The strongest peak of energy loss can lie far higher."], "values": {"unscreened_plasma_energy_of_free_electrons_eV": 2.04, "least_unscreened_plasma_energy_over_polarisations_eV": 1.58, "polarisation_of_plasmon_and_onset": "across c", "lowest_plasmon_eV": 1.45, "interband_onset_eV": null, "width_of_clear_window_above_plasmon_eV": 0.06, "reflectance_percent": {"450 nm": 16, "550 nm": 12, "633 nm": 8, "650 nm": 8}, "permittivity_at_633_nm": {"ε1": 3.1, "ε2": 0.73}, "dip_in_reflectance": {"wavelength_nm": 700, "reflectance_percent": 5}, "interband_ε2": {"0.5 eV": 12, "0.75 eV": 13, "1 eV": 8.4, "1.25 eV": 2.4, "1.5 eV": 1.5, "2 eV": 0.63, "3 eV": 0.8, "5 eV": 6.0}, "colour_CIELAB": {"L*": 40, "a*": -4, "b*": -12, "C*": 12}, "sunlight_absorbed_by_an_opaque_piece_percent": 75, "daylight_through_a_10_nm_film_percent": 92, "width_of_hyperbolic_range_eV": 0.0, "absorption_of_a_small_sphere_in_water_um2_per_um3": {"400 to 700 nm": 2.5, "700 to 1350 nm": 18}, "mean_interband_ε2_from_800_to_2500_nm": 7.0}, "structure": {"cell": {"a": 5.604, "c": 11.065}, "sites": [["Ag", "2a", 0, 0, 0], ["Ag", "4d", 0, 0.5, 0.25], ["Si", "2b", 0, 0, 0.5], ["S", "8i", 0.2194, 0.2194, 0.389]], "relaxed_in": "r²SCAN", "starting_structure": "a calculated one from the Open Quantum Materials Database"}, "ground_state": {"method": "r²SCAN", "program": "dft", "energy_above_hull_meV_per_atom": 30, "magnetic_order": "none"}, "notes_on_the_results": {"notes": ["The free electrons' plasma energy is 2.04 eV (2.2 across c and 1.6 along c). The plasmon is given for light polarised across c, where the crystal conducts best. With the transitions between bands, the lowest plasmon lies at 1.45 eV, where that polarisation's ε₁ rises through zero and ε₂, with the free electrons' part, is 1.0. By axis, the lowest plasmons are: 1.45 eV across c and none under 8 eV (a zero at 0.38 eV is too damped) along c.", "Up to 8 eV, the mean ε₂ of the transitions between bands has local peaks of 8.3 at 5.5 eV and 7.3 at 6.4 eV. For light polarised across c, the ε₂ of the transitions between bands is already over 1 at 0.3 eV, the lowest energy that is looked at, so no onset is given. But it falls under 1 higher up. Counting only energies below 5 eV, it stays there longest from 1.66 eV, and that stretch ends at 3.07 eV. It stays under 1 from the plasmon up to 1.51 eV, which is a clear window of 0.06 eV, less than the transitions are smeared by.", "Between 0.5 and 5 eV, a small sphere of it in water absorbs with its most prominent peak at 1.29 eV, where its cross-section for each volume is 45 μm² per μm³ and ε is −2.9 + 2.1i for the polarisation that absorbs most. The sphere's plasmon needs ε₁ near −3.5 and a small ε₂.", "From 0.38 eV to 0.73 eV, ε₁ is negative for one polarisation and positive for another, and that is the widest of several such stretches. But to count as hyperbolic it has to be larger in size than ε₂ in both, and no such range is 0.05 eV wide. Within that stretch it comes nearest at 0.64 eV, where ε is −4.6 + 9.4i across c and 2.8 + 16i along c."]}, "run_times": {"this_property": ["r²SCAN single point with independent-particle optics (8 atoms, 392 k-points, 50 empty bands, k·p interpolation between the k-points): 11 min on 4 vCPUs (AMD EPYC)."]}}